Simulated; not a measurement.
{"formula": "Fe4O5", "space_group": "Cmcm", "property": "Bader charges", "method": {"name": "r²SCAN+U (U = 2.5 eV on Fe), with Bader's analysis of the density", "program": "our DFT code", "known_error": "In our tests on over 100 crystals, our DFT code's and VASP's mean charges of an element differed by 0.01 e in the median, and by about 0.3 e at most, in perchlorates, where our DFT code's match a calculation with all the electrons."}, "notes": ["Sites are numbered by element in the order of the structure's list, and are given only where an element's atoms differ by 0.05 e or more.", "A Bader charge is not an oxidation state: in a salt it's usually smaller, and in an alloy it also counts how the atoms share the space.", "Our own script averages the atoms' charges, and gives any maximum of the density on a bond between two like atoms of a non-metal or metalloid to those atoms.", "The remaining notes are on the crystal's structure and ground state.", "In our tests on oxides, the gap in r²SCAN with a U missed measured ones by 0.5 eV on average, and was about as often too wide as too narrow.", "r²SCAN+U can choose the wrong magnetic order, or give one to a crystal that really has none."], "caution": "The crystal's structure or ground state is in some doubt; see the notes after the results.", "values": {"mean_charges_e": {"Fe": 1.67, "O": -1.34}, "charges_of_unlike_sites_e": {"Fe1": 1.89, "Fe2": 1.84, "Fe3": 1.48}, "mean_basin_volumes_Å3": {"Fe": 8.4, "O": 11.3}}, "structure": {"cell": {"a": 2.885, "b": 9.946, "c": 12.592}, "sites": [["Fe", "4a", 0, 0, 0], ["Fe", "4c", 0, 0.4944, 0.25], ["Fe", "8f", 0, 0.2625, 0.6156], ["O", "4c", 0, 0.8458, 0.25], ["O", "8f", 0, 0.0794, 0.1484], ["O", "8f", 0, 0.3654, 0.0358]], "relaxed_in": "r²SCAN+U (U = 2.5 eV on Fe)", "starting_structure": "a measured one from the Crystallography Open Database"}, "ground_state": {"method": "r²SCAN+U", "program": "our DFT code", "energy_above_hull_meV_per_atom": 68, "magnetic_order": "antiferromagnetic", "kind_of_order_is_decided_in_this_method": false}, "notes_on_the_results": {"notes": ["The remaining notes are on the crystal's structure and ground state.", "An atom of Fe has a shortest bond of 2.03 Å, against 2.20 in the starting structure.", "The lowest calculated mixture of competing phases rests on the fitted energy of Fe, with which that metal's compounds are usually off by 0.1 eV for each of its atoms, and seldom by over 0.3. Alloys and other metal-rich compounds of Fe are left out in r²SCAN+U, and one of them might lower the mixture.", "The magnetic order is undecided, since the lowest states are too close to rank with confidence.", "In its magnetic order, a distortion shifts atoms by up to 0.03 Å, which is averaged out in the structure that is given."]}, "run_times": {"this_property": ["Our DFT code, r²SCAN+U single point with Bader charges (36 atoms, 126 k-points, spin-polarised): 63 s on 16 vCPUs (AMD EPYC)."]}}